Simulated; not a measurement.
{"formula": "C14H13N3O3", "space_group": "Cc", "property": "relaxed structure and formation energy", "method": {"name": "r²SCAN+rVV10", "program": "dft", "known_error": "On molecular and organic crystals with hydrogen in our tests, none with a Hubbard U, it put 14 formation energies 0.1 eV per atom below their measured enthalpies, and made volumes 5% too small, on average. Its competing phases and elements may have used any of our builds. Put on one zero, their energies agreed within 0.13 meV per atom in nine of ten, but about one magnetic run in fifty ended in another state."}, "notes": ["The hull is built from a list of measured and predicted phases of these elements, in the same method. Most of those were relaxed by a learned potential and then loosely by DFT, which in a few left the potential's cell as it was.", "The formation energy leaves out zero-point energy, which matters with so much hydrogen, and in our tests those of compounds rich in N–H bonds lay 0.06 to 0.19 eV per atom below their measured enthalpies.", "The cohesive energy is relative to free atoms, and not to free molecules.", "An organic compound can lie far above the hull and still keep, since its bonds change only over high barriers.", "The groups are judged by their atoms' distances, and leave out bonds to metals.", "A label such as C1 counts that element's sites, in the structure's order.", "The formation energy is relative to graphite, H₂ molecules, O₂ molecules and N₂ molecules.", "Our list of phases has no other structure of this formula, so none was compared."], "caution": "Some of these results are doubtful; see the notes after them.", "structure": {"cell": {"a": 14.575, "b": 12.156, "c": 7.421, "beta": 115.05}, "sites": [["C", "4a", 0, 0.0246, 0], ["C", "4a", 0.0087, 0.1991, 0.8597], ["C", "4a", 0.0292, 0.2663, 0.3904], ["C", "4a", 0.0564, 0.3773, 0.4016], ["C", "4a", 0.0964, 0.0451, 0.1467], ["C", "4a", 0.1041, 0.2132, 0.013], ["C", "4a", 0.1539, 0.4088, 0.553], ["C", "4a", 0.3375, 0.0968, 0.0132], ["C", "4a", 0.3521, 0.408, 0.1842], ["C", "4a", 0.3743, 0.1975, 0.5999], ["C", "4a", 0.3984, 0.0839, 0.6171], ["C", "4a", 0.4397, 0.2701, 0.7403], ["C", "4a", 0.454, 0.396, 0.3538], ["C", "4a", 0.4895, 0.0477, 0.7638], ["H", "4a", 0.0099, 0.4615, 0.7776], ["H", "4a", 0.0806, 0.2086, 0.497], ["H", "4a", 0.1344, -0.0142, 0.2641], ["H", "4a", 0.1477, 0.2875, 0.0241], ["H", "4a", 0.1927, 0.3492, 0.6714], ["H", "4a", 0.2457, 0.1821, 0.3547], ["H", "4a", 0.2716, 0.1346, 0.8959], ["H", "4a", 0.3081, 0.4672, 0.8257], ["H", "4a", 0.3396, 0.1184, 0.1579], ["H", "4a", 0.4053, 0.1259, 0.0009], ["H", "4a", 0.4179, 0.3557, 0.7255], ["H", "4a", 0.4634, 0.4474, 1.0014], ["H", "4a", 0.4759, 0.2393, 0.2451], ["O", "4a", 0.2901, 0.2378, 0.4557], ["O", "4a", 0.3257, 0.0191, 0.4828], ["O", "4a", 0.3298, 0.3526, 0.0312], ["N", "4a", 0.1473, 0.1375, 0.1549], ["N", "4a", 0.1962, 0.4991, 0.0469], ["N", "4a", 0.2894, 0.4843, 0.2022]], "relaxed_in": "r²SCAN+rVV10", "before_relaxation": {"source": "a measured one from the Crystallography Open Database", "space_group": "Cc", "cell": {"a": 14.854, "b": 12.494, "c": 7.716, "beta": 116.72}, "sites": [["C", "4a", 0, 0.0322, 0], ["C", "4a", 0.0062, 0.2001, 0.862], ["C", "4a", 0.0336, 0.2725, 0.4], ["C", "4a", 0.0599, 0.379, 0.406], ["C", "4a", 0.0956, 0.054, 0.146], ["C", "4a", 0.1009, 0.2154, 0.0146], ["C", "4a", 0.1575, 0.4137, 0.5572], ["C", "4a", 0.3381, 0.0874, 0.0101], ["C", "4a", 0.3524, 0.4078, 0.1838], ["C", "4a", 0.3789, 0.1961, 0.6125], ["C", "4a", 0.403, 0.0872, 0.6224], ["C", "4a", 0.4439, 0.265, 0.7531], ["C", "4a", 0.454, 0.3928, 0.3553], ["C", "4a", 0.4938, 0.0503, 0.7664], ["H", "4a", 0.0107, 0.4784, 0.7703], ["H", "4a", 0.0763, 0.2257, 0.4952], ["H", "4a", 0.1265, 0.0029, 0.2424], ["H", "4a", 0.135, 0.2785, 0.019], ["H", "4a", 0.1911, 0.3705, 0.6656], ["H", "4a", 0.2612, 0.1894, 0.3962], ["H", "4a", 0.2825, 0.1214, 0.9046], ["H", "4a", 0.3091, 0.4859, 0.8098], ["H", "4a", 0.3367, 0.105, 0.1301], ["H", "4a", 0.4002, 0.1121, 0.014], ["H", "4a", 0.4274, 0.3371, 0.7492], ["H", "4a", 0.4676, 0.4684, 0.9996], ["H", "4a", 0.478, 0.2486, 0.2651], ["O", "4a", 0.2935, 0.2372, 0.4712], ["O", "4a", 0.3306, 0.0256, 0.4831], ["O", "4a", 0.331, 0.3587, 0.0327], ["N", "4a", 0.1454, 0.1438, 0.156], ["N", "4a", 0.1976, 0.4992, 0.045], ["N", "4a", 0.2912, 0.48, 0.2026]]}}, "values": {"formation_energy_eV_per_atom": -0.152, "energy_above_hull_meV_per_atom": 256, "cohesive_energy_eV_per_atom": 5.04, "band_gap_eV": 1.93, "gap_is_direct": false, "least_direct_gap_eV": 1.95, "density_g_per_cm3": 1.51, "volume_Å3_per_atom": 9.02, "magnetic_order": "none", "covalent_groups_of_non_metals_per_formula_unit": {"C14H13N3O3": 1}, "dimensions_of_bonding": 0, "is_polar": true, "nearest_neighbours_Å": {"H–O": 1.01, "H–N": 1.03, "C–H": 1.08, "C–O": 1.24, "C–N": 1.29, "C–C": 1.38}, "neighbours": {"C1, C2, C3, C12 and C14": "1 H at 1.08 to 1.09 Å and 2 C at 1.38 to 1.41 Å (C–C–C 119 to 121°)", "C4 and C13": "3 C at 1.39 to 1.49 Å", "C5, C6 and C7": "1 H at 1.09 Å, 1 N at 1.29 to 1.34 Å and 1 C at 1.38 to 1.44 Å (N–C–C 122 to 123°)", "C8": "3 H at 1.09 Å and 1 O at 1.43 Å", "C9": "1 O at 1.24 Å, 1 N at 1.35 Å and 1 C at 1.49 Å", "C10 and C11": "1 O at 1.33 to 1.36 Å and 2 C at 1.38 to 1.42 Å", "H1, H2, H3, H4, H5, H7, H9, H10, H11, H12 and H13": "1 C at 1.08 to 1.09 Å", "H6": "1 O at 1.01 Å, facing 1 N at 1.66 Å (O–H···N 157°)", "H8": "1 N at 1.03 Å, facing 1 O at 1.99 Å (N–H···O 170°)", "O1": "1 H at 1.01 Å and 1 C at 1.33 Å", "O2": "2 C at 1.36 and 1.43 Å (117° apart)", "O3": "1 C at 1.24 Å", "N1": "2 C at 1.33 and 1.34 Å (118° apart)", "N2": "1 C at 1.29 Å and 1 N at 1.37 Å (C–N–N 114°)", "N3": "1 H at 1.03 Å, 1 C at 1.35 Å and 1 N at 1.37 Å (C–N–N 119°)"}, "lowest_mixture_of_other_formulas": [{"formula": "NH3·H2O", "space_group": "Pbca", "share_of_atoms": 0.424, "formation_energy_eV_per_atom": -0.675}, {"formula": "C", "share_of_atoms": 0.409}, {"formula": "NH4CH2O2N", "space_group": "Ibam", "share_of_atoms": 0.167, "formation_energy_eV_per_atom": -0.731, "structure_is_from": "the Materials Project"}], "energy_above_that_mixture_meV_per_atom": 256}, "measured": ["Measured at an unlisted temperature: a = 14.854 Å, b = 12.494 Å, c = 7.716 Å and β = 116.72° (Shafiq et al., Acta Crystallographica E, 2009; COD 2223810). The relaxed volume is 6.9% smaller. In the measured cell, the relaxed fractional coordinates put every atom but H within 0.13 Å of its measured place, and every H within 0.29 Å. A measured place of H is often rough, above all where it was found with X-rays, which hardly see H and put it too near the atom that it is bonded to."], "notes_on_the_results": {"notes": ["DFT reaches this structure both by itself and after a learned potential has taken the relaxation's first steps. No distortion of lower symmetry was looked for, except any that an order of spins or orbitals brings, so the crystal may be unstable against one.", "Its volume ends 7% smaller than in the measured structure from which it began. The calculation leaves out thermal and zero-point expansion.", "The strongest bonds, judged by their lengths, form separate C₁₄H₁₃O₃N₃ groups, and the shortest contact between those is H–N at 1.66 Å. Between atoms other than H it is O–N at 2.62 Å.", "No moments survive from a start with parallel spins.", "The band gap is indirect, from Γ to a point near k = (0.62, 0.1, −0.15). At their nearest, the two edges' k-points lie 0.27 Å⁻¹ apart. The least direct gap lies at a point near k = (0.44, 0, −0.11). Here k is in the reciprocal axes of the conventional cell.", "In our tests on crystals of molecules, so narrow a gap in r²SCAN+rVV10 was typically 25 to 40% narrower than HSE06's, which may itself be too narrow."]}, "run_times": {"relaxation_and_ground_state": ["The learned potential PET-MAD, first guess at the structure, which DFT may not use (66 atoms): 37 s on 4 vCPUs (Intel Xeon).", "r²SCAN+rVV10 single point, 2 runs (66 atoms, 18 k-points, spin-polarised): 22 to 36 s each on 16 vCPUs.", "r²SCAN+rVV10 relaxation, 4 runs (66 atoms): from 12 s (18 k-points, 2 steps) to 62 s (12 k-points, 14 steps) on 16 vCPUs, summing to 2.2 min.", "r²SCAN+rVV10 single point with band energies, 3 runs (66 atoms, 18 k-points): from 14 s (bands at 15 k-points) to 32 s (bands at 51 k-points) on 16 vCPUs (AMD EPYC), summing to 66 s.", "Together these used 71 vCPU-minutes."]}}